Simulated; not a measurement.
{"formula": "Sc2CoSb", "space_group": "P2_1/m", "property": "Bader charges", "method": {"name": "r²SCAN, with Bader's analysis of the density", "program": "our DFT code", "known_error": "In our tests on over 100 crystals, our DFT code's and VASP's mean charges of an element differed by 0.01 e in the median, and by about 0.3 e at most, in perchlorates, where our DFT code's match a calculation with all the electrons."}, "notes": ["A Bader charge is not an oxidation state: in a salt it's usually smaller, and in an alloy it also counts how the atoms share the space.", "Our own script averages the atoms' charges, and gives any maximum of the density on a bond between two like atoms of a non-metal or metalloid to those atoms.", "Electrons between the atoms, as in an electride, count as an atom's unless the density has a maximum there.", "The values leave out spin–orbit coupling.", "The remaining notes are on the crystal's structure and ground state.", "r²SCAN puts the magnetic metals Cr, Fe and Co too low in energy beside many of their compounds, so one that has been made can seem unstable, most of all where that element is among its competing phases.", "r²SCAN can give a metal moments that are too large, or that the real one lacks, and can choose the wrong order."], "caution": "The crystal's structure or ground state is in some doubt; see the notes after the results.", "structure": {"cell": {"a": 5.708, "b": 4.152, "c": 7.308, "beta": 113.47}, "sites": [["Sc", "2e", 0.1588, 0.25, 0.404], ["Sc", "2e", 0.771, 0.25, 0.9447], ["Co", "2e", 0.1471, 0.25, 0.7986], ["Sb", "2e", 0.5997, 0.25, 0.2782]], "relaxed_in": "r²SCAN", "starting_structure": "a calculated one from the Alexandria database"}, "values": {"mean_charges_e": {"Sc": 1.45, "Co": -1.42, "Sb": -1.49}, "mean_basin_volumes_Å3": {"Sc": 12.1, "Co": 22.5, "Sb": 32.7}}, "ground_state": {"method": "r²SCAN", "program": "our DFT code", "energy_above_hull_meV_per_atom": 117, "magnetic_order": "antiferromagnetic"}, "notes_on_the_results": {"notes": ["The remaining notes are on the crystal's structure and ground state.", "A non-collinear magnetic order, of which none was calculated, is likely to be lower.", "The ground state's bands, in r²SCAN, touch or overlap only slightly, and that functional can close a real gap."]}, "run_times": {"this_property": ["Our DFT code, r²SCAN single point with Bader charges (16 atoms, 288 k-points, spin-polarised): 2.5 min on 16 vCPUs (Intel Xeon)."]}}